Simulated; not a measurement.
{"formula": "KNi3(PO4)(P2O7)", "space_group": "P2_1/c", "property": "refractive index and optical absorption", "method": {"name": "r²SCAN+U by independent particles, moved to HSE06's gap, without excitons, local fields, phonons or spin–orbit coupling", "program": "dft", "known_error": "We have no test on magnets, and in our tests on 54 other crystals with direct gaps over 1.2 eV, it missed the refractive index measured below the gap by 3% on average."}, "notes": ["In a magnet one shift for all transitions is crude, and those within an ion's own shell, which colour many such crystals, are missing.", "The onsets share the error of HSE06's gap. In our tests on 44 magnetic insulators of 3d metals, HSE06 missed the measured gap, mostly an edge of absorption, by 0.7 eV on average, and was usually too wide.", "Coordinates of k are in the reciprocal axes of the conventional cell.", "The remaining notes are on the crystal's structure and ground state.", "In our tests on oxides of divalent Mn or Ni, the gap in r²SCAN with a U was mostly too narrow, by up to 1.8 eV.", "r²SCAN+U can choose the wrong magnetic order, or give one to a crystal that really has none."], "caution": "The crystal's structure or ground state is in some doubt; see the notes after the results.", "values": {"refractive_index_at_long_wavelengths": 1.71, "electronic_permittivity": 2.92, "refractive_index_at_589_nm": 1.73, "refractive_index_at_589_nm_by_polarisation": {"at 5° from a": 1.71, "nearly perpendicular to the ab plane": 1.72, "along b": 1.74}, "birefringence_at_long_wavelengths": 0.029, "birefringence_at_589_nm": 0.031, "abbe_number": 60, "onset_of_direct_absorption_at_1_per_μm_eV": 5.46, "onset_above_band_gap_eV": 0.05, "onset_of_direct_absorption_at_10_per_μm_eV": 5.82, "direct_absorption_at_589_nm_per_μm": 0, "efficiency_of_an_ideal_solar_cell_0.5_μm_thick_by_direct_absorption_percent": 0.0}, "structure": {"cell": {"a": 9.865, "b": 9.395, "c": 10.065, "beta": 119.95}, "sites": [["K", "4e", 0.0836, 0.2365, 0.0824], ["Ni", "4e", 0.2376, 0.6287, 0.8765], ["Ni", "4e", 0.4051, 0.1311, 0.8975], ["Ni", "4e", 0.4148, 0.6311, 0.2361], ["P", "4e", 0.0979, 0.5597, 0.2474], ["P", "4e", 0.2699, 0.5741, 0.5774], ["P", "4e", 0.3969, 0.1623, 0.5687], ["O", "4e", 0.0438, 0.5242, 0.8613], ["O", "4e", 0.0857, 0.7194, 0.2335], ["O", "4e", 0.1262, 0.52, 0.4188], ["O", "4e", 0.2407, 0.5212, 0.7009], ["O", "4e", 0.2483, 0.5085, 0.25], ["O", "4e", 0.2664, 0.2286, 0.4234], ["O", "4e", 0.2706, 0.7364, 0.5635], ["O", "4e", 0.3914, 0.5003, 0.0654], ["O", "4e", 0.4025, 0.2247, 0.715], ["O", "4e", 0.4177, 0.5036, 0.5845], ["O", "4e", 0.4475, 0.7295, 0.916]], "relaxed_in": "r²SCAN+U (U = 2.4 eV on Ni)", "starting_structure": "a measured one from the Crystallography Open Database"}, "ground_state": {"method": "r²SCAN+U", "program": "dft", "energy_above_hull_meV_per_atom": 0, "magnetic_order": "antiferromagnetic", "kind_of_order_is_decided_in_this_method": false}, "notes_on_the_results": {"notes": ["Every transition is moved up by 1.29 eV, which makes the least direct gap 5.44 eV, as in HSE06. The band gap in HSE06 is 5.41 eV, and without phonons nothing is absorbed between the two.", "The transition across r²SCAN+U's least direct gap, at the zone-boundary point k = (0, 0.5, 0), is weak: its Kane energy 2|p|²/m is 0.03 eV, as a mean over polarisations. That is summed over the 3 transitions within about 0.03 eV of the lowest. The first transition at that point whose mean Kane energy is 1 eV or more lies 2.92 eV higher.", "The polarisations' onsets lie close together: their spread, from where one reaches 1 per μm to where all do, is 0.03 eV.", "Up to 12 eV, the mean ε₂, smoothed by 0.1 eV, has a peak of 1.1 at 6.4 eV.", "The remaining notes are on the crystal's structure and ground state.", "The magnetic order is undecided, since the lowest states are too close to rank with confidence.", "The gap depends on the order: in r²SCAN+U and on the same k-points, another state, with a net moment of 2.0 μB per formula unit, has a gap that is 0.15 eV narrower."]}, "run_times": {"this_property": ["HSE06 single point with band energies (72 atoms, 6 k-points, bands at 6 k-points, spin-polarised): 1.9 min on 32 vCPUs (AMD EPYC).", "r²SCAN+U single point with independent-particle optics (72 atoms, 64 k-points, 246 empty bands, k·p interpolation between the k-points, spin-polarised): 71 min on 32 vCPUs (Intel Xeon).", "r²SCAN+U single point with independent-particle optics (72 atoms, 64 k-points, 1 k-point for the optics, 173 empty bands, spin-polarised): 13 min on 16 vCPUs (AMD EPYC).", "Together these used 43 vCPU-hours."]}}